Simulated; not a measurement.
{"formula": "TeI4", "space_group": "I4_1/amd", "property": "relaxed structure and ground state", "method": {"name": "MS2", "program": "VASP 6.6.1", "in_general": "The crystal is relaxed with density functional theory in VASP, a plane-wave PAW code, using MS2, a meta-GGA functional, with spin. DFT starts from a learned potential's guess (PET-MAD or PET-OMat) where that lies near the starting structure, and from the starting structure too where the guess goes far. A few collinear magnetic orders are tried wherever a moment survives, and the relaxation keeps the starting symmetry unless such an order lowers it. All this is at 0 K, for perfectly ordered crystals, without zero-point energy, spin–orbit coupling, a Hubbard U or long-range dispersion forces. VASP gives the energies, forces and stresses, and our own optimiser moves the atoms and the cell, with the stress corrected for the finite cutoff. In our tests, runs on one structure settled in states up to 0.17 eV per atom apart, and volumes were up to 8% too small.", "caveats": ["Spin–orbit coupling, which is left out, may narrow this gap. In our tests on 207 iodides, pooled over methods from PBE and r²SCAN to hybrids and G₀W₀, it took 0.2 eV off the gap in the median, and up to 0.5."]}, "structure": {"origin_choice": 2, "cell": {"a": 17.446, "c": 12.075}, "sites": [["Te", "16h", 0, 0.1144, 0.232], ["I", "16h", 0, 0.1254, 0.5004], ["I", "16h", 0, 0.1272, 0.0037], ["I", "32i", 0.1179, 0.0077, 0.241]], "relaxed_in": "MS2", "starting_structure": "a calculated one from the Materials Project", "before_relaxation": {"space_group": "I4_1/amd", "origin_choice": 2, "cell": {"a": 17.337, "c": 12.095}, "sites": [["Te", "16h", 0, 0.1116, 0.23], ["I", "16h", 0, 0.124, 0.5014], ["I", "16h", 0, 0.1259, 0.0015], ["I", "32i", 0.1201, 0.0045, 0.2399]]}}, "values": {"volume_Å3_per_atom": 45.94, "density_g_per_cm3": 4.59, "formation_energy_eV_per_atom": -0.102, "band_gap_eV": 2.04, "least_direct_gap_eV": 2.06, "magnetic_order": "none"}, "notes_on_the_results": {"notes": ["Relaxed TeI₄: space group I4_1/amd, 40 atoms in the primitive cell, 45.94 Å³ per atom, 4.59 g/cm³", "Neighbours: Te has 6 I (3 at 2.77 to 2.78 and 3 at 3.22 to 3.25 Å). I1 has 3 Te (2 at 3.22 and 1 at 3.25 Å). I2 has 1 Te at 2.77 Å. I3 has 1 Te at 2.78 Å.", "The strongest bonds, judged by their lengths, form separate Te₄I₁₆ groups, and the shortest contact between those is I–I at 4.30 Å.", "Formation energy: −0.102 eV per atom, from trigonal Te (space group P3_121) and solid I₂ (space group Cmce).", "Magnetism: no moments survive from a start with parallel spins.", "Band gap (MS2): 2.04 eV, indirect, from the zone-boundary point k = (0.5, 0, 0.5) to a point near k = (0, 0, 0.53). At their nearest, the two edges' k-points lie 0.18 Å⁻¹ apart. The least direct gap is 2.06 eV, at a point near k = (0.18, 0, 0.51). Spin–orbit coupling, which is left out, may narrow this gap. In our tests on 207 iodides, pooled over methods from PBE and r²SCAN to hybrids and G₀W₀, it took 0.2 eV off the gap in the median, and up to 0.5. Here k is in the reciprocal axes of the conventional cell."]}, "run_times": {"this_calculation": ["The learned potential PET-MAD, first guess at the structure, which DFT may not use (40 atoms): 12 s on 4 vCPUs (AMD EPYC).", "VASP, MS2 single point (40 atoms, 4 k-points, spin-polarised, light settings): 33 min on 4 vCPUs (Intel Xeon).", "The learned potential PET-OMat, finite-difference Hessian to precondition DFT's relaxation, 2 runs (40 atoms): 9 to 11 s each on 4 vCPUs (AMD EPYC).", "VASP, MS2 relaxation, 2 runs (40 atoms): 17 min (4 k-points, 4 steps) and 24 min (3×3×3 k-mesh, 3 steps) on 16 vCPUs (AMD EPYC).", "VASP, MS2 single point with band energies (40 atoms, 2×2×2 k-mesh, bands at 89 k-points): 94 min on 16 vCPUs (AMD EPYC).", "Together these used 38 vCPU-hours."]}}